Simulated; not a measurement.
{"formula": "CsBiSe2", "space_group": "R-3m", "property": "refractive index and optical absorption", "method": {"name": "r²SCAN+rVV10 by independent particles, moved to HSE06's gap, without excitons, local fields, phonons or spin–orbit coupling", "program": "dft", "known_error": "In our tests on 54 crystals with direct gaps over 1.2 eV, it missed the refractive index measured below the gap by 3% on average, while Abbe numbers were about a quarter too high, and absorption near the edge was often only half the measured."}, "notes": ["If p, d or f levels of Bi form a band edge, spin–orbit coupling mixes them, which can brighten a weak or forbidden transition, though not one that parity forbids, and can shrink the spread between polarisations.", "The onsets share the error of HSE06's gap. In our tests on 56 compounds of Tl, Pb or Bi, HSE06 without spin–orbit coupling missed the measured gap by 0.5 eV on average, and was usually too wide.", "Coordinates of k are in the reciprocal axes of the conventional cell.", "The remaining notes are on the crystal's structure and ground state.", "Without spin–orbit coupling, the gap in r²SCAN+rVV10 of a compound of Pb, Bi or Po can be far wider than the real one, as it is in PbTe and Bi₂Te₃.", "With spin–orbit coupling a gap in r²SCAN+rVV10 is usually too narrow, so it needn't be nearer the real one than the gap without."], "caution": "Some of these results are doubtful; see the notes after them.", "structure": {"cell": {"a": 4.303, "c": 25.093}, "sites": [["Cs", "3a", 0, 0, 0], ["Bi", "3b", 0, 0, 0.5], ["Se", "6c", 0, 0, 0.2315]], "relaxed_in": "r²SCAN+rVV10", "starting_structure": "a calculated one from the Alexandria database"}, "values": {"refractive_index_at_long_wavelengths": 2.93, "electronic_permittivity": 8.56, "refractive_index_at_589_nm": 3.47, "refractive_index_at_589_nm_by_polarisation": {"across c": 3.62, "along c": 3.14}, "birefringence_at_long_wavelengths": 0.255, "birefringence_at_589_nm": 0.481, "abbe_number": null, "onset_of_direct_absorption_at_1_per_μm_eV": 2.26, "onset_above_band_gap_eV": 0.6, "onset_of_direct_absorption_at_10_per_μm_eV": 2.49, "direct_absorption_at_589_nm_per_μm": 0.19, "efficiency_of_an_ideal_solar_cell_0.5_μm_thick_by_direct_absorption_percent": 13.0}, "ground_state": {"method": "r²SCAN+rVV10", "program": "dft", "energy_above_hull_meV_per_atom": 0, "magnetic_order": "none"}, "notes_on_the_results": {"notes": ["Every transition is moved up by 0.33 eV, which makes the least direct gap 2.07 eV, as in HSE06. The band gap in HSE06 is 1.66 eV, and without phonons nothing is absorbed between the two.", "The transition across r²SCAN+rVV10's least direct gap, at the zone-boundary point k = (0, 0, 1.5), is weak: its Kane energy 2|p|²/m is 0.51 eV, as a mean over polarisations (0.00 across c and 1.5 along c). The first transition at that point whose mean Kane energy is 1 eV or more lies 0.21 eV higher.", "Some polarisation reaches 1 per μm at 2.15 eV, and at 2.27 eV all of them do, a spread of 0.12 eV. By axis, it is first reached at 2.27 eV across c and 2.15 eV along c.", "Up to 9 eV, the mean ε₂, smoothed by 0.1 eV, has peaks of 18 at 3.8 eV and 17 at 4.6 eV.", "Light of 589 nm lies above the direct gap, so the index there is the real part of a complex one, which we haven't tested and which can change fast with the wavelength. The mean index rises by 0.5956 from 656 to 486 nm, for an Abbe number of 4.2, which doesn't count, since the crystal absorbs at or near those wavelengths.", "Sunlight (AM1.5G) offers 23.6 mA/cm² above the band gap of 1.66 eV, of which a film 500 nm thick on a mirror, with no reflection at its front, absorbs 10.5 by direct transitions. With only the radiative loss of a perfect absorber with that gap, a film's efficiency would be 13.0%. With so indirect a gap a real film also absorbs with a phonon's help, as silicon does, and could be far more efficient.", "Spin–orbit coupling, which is left out, narrows the least direct gap by 0.61 eV, and may move the onsets by as much. The absorption at 589 nm could then be much stronger. A solar cell's efficiency could be far from this one.", "The remaining notes are on the crystal's structure and ground state.", "Learned potentials relaxed some other structures of this formula and put them higher, and DFT didn't calculate them, so one may still be lower."]}, "run_times": {"this_property": ["HSE06 single point with band energies (4 atoms, 196 k-points, bands at 3 k-points): 21 s on 16 vCPUs (AMD EPYC).", "r²SCAN+rVV10 single point with independent-particle optics (4 atoms, 196 k-points, 52 bands, k·p interpolation between the k-points): 23 s on 4 vCPUs (Intel Xeon).", "r²SCAN+rVV10 single point with independent-particle optics (4 atoms, 196 k-points, 1 k-point for the optics, 9 empty bands): 12 s on 4 vCPUs (Intel Xeon).", "Together these used 7.9 vCPU-minutes."]}}